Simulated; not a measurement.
{"material": "amorphous SiO₂/largely crystalline HfO₂ with an oxide layer of Y, at 10.9×10¹⁴ cations/cm²", "family": "thinner and thicker dipole layers between amorphous silica and largely crystalline hafnia", "design": {"dopant": "Y", "codopant": null, "share": 50, "cations": 12}, "added_cations_1e14_per_cm2": {"Y": 10.88}, "method": "Learned potentials made this structure. NEP89 quenched the two films, and PET-MAD relaxed them, and then, with every mass set to 25 u, melted the middle of the stack at 5000 K, held it at 3200 K for 4.5 ps, cooled it to 1400 K in 9 ps and then to 100 K, and relaxed it. r²SCAN at 500 eV (PAW, Γ point, dipole correction) then relaxed it for up to 12 steps, towards 0.12 eV/Å. Atoms tagged 0 stayed where the potentials put them, and those tagged 2 moved as one body. The undoped stacks' and crystalline oxides' values were calculated beforehand in the DFT code, with the same PAW files. A threshold shift is the vacuum step of a blank, which is the same stack with a layer of HfO₂, less this stack's. The blank's layer has as many cations as this one. What HSE06 adds to the blank is taken from a blank with eight. No cell was tested for whether bonds still join the silica to the hafnia.", "check_against_measurements": "At this dose the method failed its check. With La, Al and Y, mean shifts from the blank were 0.37 V off, where predicting no shift gives 0.29, though the three came out in the measured order. From the stack with no layer, which wasn't the check's zero, they were 0.20 V off. The measured values were interpolated or scaled from other doses, and the other elements and quantities are unchecked at this one. Measured with Y alone, in other stacks: −0.14 V for 0.1 nm of its oxide, and −0.22 V for 0.7 nm (Zheng et al., IEEE Transactions on Electron Devices, 2022).", "limits": "There is no silicon channel, gate metal or fixed charge, and the layer was put at the interface by hand. The potentials have no explicit long-range electrostatics. PET-MAD's energies favour large dipoles more than r²SCAN's do, so it probably exaggerates differences between layers. The slab's free faces can set its gap. The melt's height is fixed by an assumed volume for each oxide, which the added thickness mostly repeats.", "note": "This is one small glass. Its step scatters from glass to glass by 0.6 to 1.2 V, depending on the layer, so only the mean of many is a prediction. A state's shares are as the DFT code divides it among the atoms, and another division would give other shares.", "zero_of_the_shifts": "The blank only adds HfO₂ to HfO₂, which should shift nothing, yet its vacuum step lies 0.41 ± 0.05 V from that of the stack with no layer, for an unknown cause. So the zero of these shifts is unsure by about that much, and those from the blank were mostly more negative than the measured ones.", "threshold_shift_of_all_cells_V": {"mean": -0.667, "standard_error": 0.079, "cells": 128, "mean_from_the_stack_with_no_layer": -0.257}, "r2SCAN": {"vacuum_step_hafnia_less_silica_eV": -0.18, "slab_gap_eV": 3.583, "highest_filled_state_shares": {"O": 0.94, "Si": 0.0, "Hf": 0.02, "Y": 0.04}, "lowest_empty_state_shares": {"O": 0.45, "Si": 0.01, "Hf": 0.02, "Y": 0.52}, "threshold_shift_V": -1.258, "largest_force_left_eV_per_angstrom": 0.722, "dopants": {"Y": {"effective_coordination_number": 5.4, "oxygen_bond_angstrom": 2.275, "share_of_its_oxygens_on_Si": 0.39, "share_of_its_oxygens_on_Hf": 0.53}}, "Si_O_Si_bridges": 41, "oxygens_on_one_Si": 14, "O_O_bonds": 0}, "structure_from_the_learned_potentials": {"cell_angstrom": [10.5, 10.5, 31.0], "elements": "O Si Si O O Si Si O O Si O O O O O O Si Si O O O O O Si O O O O O Si O O Si Si Si O O O O O Si O Si O O Si O Si O O O O O O Si Si Si O Si O Si O O O O O Si Si Si O O O O O Hf O O O O O Hf O Hf O Hf O O O O Hf O O O O O Hf O Hf Hf O Hf O O Hf Hf O O O O Hf O O Hf O O Hf Hf O Hf Hf O Hf Hf O O O Hf O O O O Hf O Hf O O Hf Hf O O O O O O Y Y Y O O O Y O O O O O Y Y Y Y O O O Y Y O Y O O O O O Y O", "tags": "100010010110110111110011000011111010011100101100100110011100101100100111222212212121221211222221122221211212112212211212111111212112211222111111111111111111111111111111111111", "positions_angstrom": [[1.436, 2.012, 10.947], [0.858, 0.258, 6.807], [0.683, 7.931, 6.459], [0.767, 7.976, 8.089], [9.108, 10.349, 12.309], [5.648, 7.048, 6.714], [1.409, 3.101, 6.872], [7.62, 1.775, 13.392], [6.904, 7.275, 5.661], [1.135, 2.566, 12.466], [8.855, 9.934, 19.855], [8.52, 2.298, 8.335], [3.819, 2.946, 10.494], [4.895, 0.49, 11.336], [2.857, 6.079, 8.179], [0.506, 8.37, 12.623], [2.174, 5.225, 15.97], [4.645, 1.544, 10.132], [8.928, 7.783, 11.176], [2.13, 8.341, 9.887], [10.346, 3.455, 6.614], [1.143, 9.414, 5.925], [1.835, 1.674, 13.659], [9.863, 9.052, 11.704], [4.306, 6.373, 6.058], [8.108, 4.556, 7.113], [7.948, 8.412, 7.746], [8.141, 2.042, 5.861], [6.3, 9.305, 12.682], [7.437, 2.456, 9.529], [0.543, 6.263, 10.128], [2.835, 6.822, 13.045], [3.906, 6.917, 11.803], [8.178, 8.204, 6.125], [5.533, 9.492, 11.247], [1.36, 10.481, 8.33], [1.685, 6.778, 5.931], [3.399, 1.039, 9.202], [6.367, 9.365, 9.811], [9.122, 5.325, 11.676], [8.206, 0.493, 6.415], [6.148, 6.028, 7.862], [8.729, 1.459, 12.312], [6.993, 0.261, 7.51], [7.877, 5.932, 16.9], [5.796, 9.14, 14.268], [1.627, 2.932, 8.459], [8.802, 3.104, 6.938], [10.326, 9.63, 10.237], [5.395, 8.51, 7.443], [6.852, 3.969, 9.364], [8.172, 1.952, 10.852], [3.137, 6.102, 10.625], [9.749, 0.4, 6.929], [2.838, 5.842, 6.585], [2.443, 2.29, 9.717], [9.396, 6.348, 10.468], [5.19, 6.048, 12.291], [6.639, 9.308, 8.178], [1.596, 1.596, 6.239], [2.597, 2.178, 15.032], [2.412, 4.269, 6.299], [4.378, 8.369, 11.284], [6.033, 1.678, 9.371], [9.667, 7.594, 5.936], [8.064, 9.692, 5.42], [2.101, 6.721, 9.551], [0.899, 9.18, 9.18], [7.376, 5.182, 8.43], [8.486, 6.084, 9.18], [1.772, 5.415, 17.49], [4.141, 2.516, 14.605], [4.67, 6.528, 23.768], [4.34, 8.278, 25.579], [3.191, 10.028, 25.153], [7.149, 4.778, 25.533], [0.814, 4.804, 21.968], [9.593, 8.281, 25.577], [7.192, 10.032, 23.574], [3.593, 2.883, 19.843], [0.528, 1.278, 24.047], [8.934, 6.524, 19.921], [5.784, 4.778, 24.055], [4.864, 8.166, 17.858], [3.194, 3.028, 25.151], [1.897, 4.784, 25.529], [3.347, 1.211, 21.674], [7.197, 6.522, 23.572], [8.646, 4.752, 21.759], [7.506, 10.013, 21.48], [4.668, 3.028, 23.76], [4.666, 10.031, 23.769], [9.919, 6.532, 23.764], [1.895, 1.278, 25.519], [9.592, 4.784, 25.58], [2.268, 9.998, 21.432], [10.477, 9.033, 15.422], [8.448, 6.529, 25.157], [5.782, 1.28, 24.058], [9.59, 1.274, 25.575], [8.446, 3.029, 25.162], [1.2, 6.305, 15.143], [1.942, 3.032, 23.567], [2.24, 2.989, 21.428], [7.454, 4.267, 17.889], [7.198, 3.029, 23.575], [3.647, 9.976, 19.76], [9.918, 3.032, 23.771], [8.59, 1.445, 21.228], [10.241, 1.196, 20.054], [9.912, 10.028, 23.758], [7.151, 8.278, 25.525], [10.105, 4.863, 20.351], [1.942, 10.026, 23.566], [1.946, 6.528, 23.567], [7.403, 3.1, 21.435], [7.484, 6.544, 21.455], [4.337, 1.283, 25.579], [4.925, 8.296, 20.108], [3.194, 6.527, 25.155], [0.978, 10.051, 19.784], [4.756, 1.243, 20.096], [2.306, 6.532, 21.52], [8.602, 8.271, 21.717], [3.273, 4.771, 21.615], [3.417, 8.288, 21.659], [0.533, 4.782, 24.052], [6.362, 2.726, 19.695], [1.899, 8.28, 25.524], [0.71, 3.048, 20.03], [0.818, 8.327, 21.848], [8.446, 10.028, 25.156], [7.148, 1.283, 25.534], [10.035, 8.263, 20.169], [6.086, 8.345, 21.891], [4.339, 4.774, 25.574], [0.532, 8.282, 24.049], [5.78, 8.28, 24.055], [9.207, 6.273, 14.188], [6.072, 1.317, 21.881], [6.092, 4.721, 21.835], [5.573, 4.809, 17.874], [6.201, 6.652, 19.942], [0.825, 1.192, 21.886], [0.603, 10.184, 17.102], [5.646, 6.572, 16.574], [7.425, 1.001, 18.384], [4.17, 9.066, 14.505], [7.452, 2.631, 16.812], [0.956, 6.514, 19.996], [4.777, 4.775, 19.971], [2.414, 1.034, 16.15], [2.382, 8.86, 16.672], [6.261, 10.055, 19.906], [9.723, 1.132, 18.093], [5.259, 0.997, 18.004], [4.25, 10.074, 16.755], [9.672, 7.131, 16.099], [4.083, 4.637, 13.662], [2.175, 7.352, 18.234], [0.012, 8.159, 18.085], [10.046, 2.357, 12.644], [6.137, 10.389, 15.29], [1.997, 8.492, 14.446], [7.322, 5.995, 13.245], [3.573, 6.684, 19.785], [0.472, 5.949, 12.927], [2.007, 3.69, 15.42], [8.664, 3.718, 19.409], [6.175, 4.486, 14.318], [3.714, 5.685, 15.61], [1.66, 4.086, 12.673], [6.355, 2.245, 14.945], [6.468, 7.695, 14.725]]}, "structure_after_r2SCAN": {"cell_angstrom": [10.5, 10.5, 31.0], "elements": "O Si Si O O Si Si O O Si O O O O O O Si Si O O O O O Si O O O O O Si O O Si Si Si O O O O O Si O Si O O Si O Si O O O O O O Si Si Si O Si O Si O O O O O Si Si Si O O O O O Hf O O O O O Hf O Hf O Hf O O O O Hf O O O O O Hf O Hf Hf O Hf O O Hf Hf O O O O Hf O O Hf O O Hf Hf O Hf Hf O Hf Hf O O O Hf O O O O Hf O Hf O O Hf Hf O O O O O O Y Y Y O O O Y O O O O O Y Y Y Y O O O Y Y O Y O O O O O Y O", "tags": "100010010110110111110011000011111010011100101100100110011100101100100111222212212121221211222221122221211212112212211212111111212112211222111111111111111111111111111111111111", "positions_angstrom": [[1.367, 1.85, 10.813], [0.858, 0.258, 6.807], [0.683, 7.931, 6.459], [0.767, 7.976, 8.089], [9.165, 10.269, 12.313], [5.648, 7.048, 6.714], [1.409, 3.101, 6.872], [7.555, 1.708, 13.338], [6.904, 7.275, 5.661], [1.189, 2.349, 12.375], [9.387, 9.571, 19.133], [8.52, 2.298, 8.335], [3.776, 2.819, 10.547], [4.823, 0.325, 11.302], [2.857, 6.079, 8.179], [0.681, 8.324, 12.419], [1.869, 4.442, 15.954], [4.647, 1.459, 10.148], [8.986, 7.657, 11.217], [2.162, 8.363, 9.87], [10.346, 3.455, 6.614], [1.143, 9.414, 5.925], [2.009, 1.273, 13.349], [9.909, 8.974, 11.676], [4.306, 6.373, 6.058], [8.108, 4.556, 7.113], [7.948, 8.412, 7.746], [8.141, 2.042, 5.861], [6.609, 9.279, 12.513], [7.477, 2.462, 9.57], [0.576, 6.24, 10.029], [3.065, 6.762, 13.129], [4.04, 6.744, 11.795], [8.178, 8.204, 6.125], [5.627, 9.407, 11.229], [1.36, 10.481, 8.33], [1.685, 6.778, 5.931], [3.462, 1.011, 9.097], [6.41, 9.342, 9.783], [9.234, 5.136, 11.499], [8.206, 0.493, 6.415], [6.148, 6.028, 7.862], [8.744, 1.378, 12.337], [6.993, 0.261, 7.51], [8.429, 5.375, 16.646], [6.251, 8.961, 14.108], [1.627, 2.932, 8.459], [8.802, 3.104, 6.938], [10.249, 9.563, 10.173], [5.395, 8.51, 7.443], [6.852, 3.969, 9.364], [8.277, 1.956, 10.86], [3.073, 6.093, 10.668], [9.749, 0.4, 6.929], [2.838, 5.842, 6.585], [2.45, 2.2, 9.665], [9.447, 6.281, 10.404], [5.233, 5.737, 12.177], [6.639, 9.308, 8.178], [1.596, 1.596, 6.239], [2.731, 1.725, 14.763], [2.412, 4.269, 6.299], [4.568, 8.191, 11.31], [6.083, 1.652, 9.496], [9.667, 7.594, 5.936], [8.064, 9.692, 5.42], [2.119, 6.741, 9.534], [0.899, 9.18, 9.18], [7.376, 5.182, 8.43], [8.481, 6.112, 9.14], [1.023, 4.894, 17.268], [4.189, 2.383, 14.428], [5.375, 6.256, 23.09], [5.045, 8.006, 24.901], [3.896, 9.756, 24.475], [7.854, 4.506, 24.855], [1.496, 4.498, 21.245], [10.298, 8.009, 24.898], [7.896, 9.76, 22.896], [4.246, 2.612, 19.187], [1.232, 1.006, 23.369], [9.601, 6.225, 19.275], [6.489, 4.506, 23.377], [5.629, 7.882, 17.304], [3.899, 2.756, 24.473], [2.601, 4.512, 24.851], [4.045, 0.91, 20.977], [7.902, 6.25, 22.894], [9.358, 4.48, 21.038], [8.114, 9.735, 20.779], [5.372, 2.756, 23.082], [5.371, 9.759, 23.091], [10.624, 6.26, 23.086], [2.6, 1.006, 24.841], [10.297, 4.512, 24.902], [2.885, 9.775, 20.716], [10.94, 8.643, 15.12], [9.152, 6.257, 24.478], [6.487, 1.008, 23.38], [10.295, 1.002, 24.897], [9.151, 2.757, 24.484], [1.238, 5.443, 14.843], [2.647, 2.76, 22.889], [2.913, 2.693, 20.76], [8.055, 3.573, 17.534], [7.902, 2.757, 22.897], [4.266, 9.76, 18.952], [10.623, 2.76, 23.093], [9.273, 1.069, 20.761], [10.737, 1.078, 19.387], [10.617, 9.756, 23.08], [7.856, 8.006, 24.847], [10.854, 4.57, 19.576], [2.647, 9.754, 22.888], [2.651, 6.256, 22.889], [8.169, 2.811, 20.825], [8.165, 6.226, 20.78], [5.041, 1.011, 24.901], [5.557, 7.986, 19.423], [3.899, 6.255, 24.476], [1.498, 9.876, 19.145], [5.467, 1.025, 19.424], [3.017, 6.246, 20.871], [9.245, 7.988, 21.104], [3.97, 4.489, 21.001], [4.062, 8.046, 20.892], [1.238, 4.51, 23.374], [6.98, 2.648, 19.166], [2.604, 8.008, 24.846], [1.462, 2.746, 19.303], [1.507, 8.098, 21.212], [9.15, 9.756, 24.477], [7.853, 1.011, 24.856], [10.675, 7.979, 19.625], [6.732, 8.079, 21.175], [5.044, 4.502, 24.896], [1.236, 8.01, 23.37], [6.485, 8.008, 23.377], [9.348, 6.163, 13.944], [6.744, 0.992, 21.179], [6.826, 4.462, 21.213], [6.152, 4.152, 17.259], [6.851, 6.331, 19.241], [1.498, 0.963, 21.189], [1.131, 9.719, 16.839], [6.376, 6.059, 16.315], [8.026, -0.0, 17.233], [4.637, 9.163, 14.274], [8.117, 2.103, 16.305], [1.643, 6.276, 19.429], [5.47, 4.44, 19.407], [2.764, 0.385, 15.654], [2.907, 8.335, 16.245], [6.858, 9.78, 19.137], [10.169, 0.743, 17.442], [5.845, 0.928, 17.284], [4.666, 9.683, 16.563], [10.132, 6.617, 15.944], [4.106, 4.556, 13.752], [2.71, 6.627, 17.503], [0.592, 7.757, 17.616], [10.112, 2.196, 12.722], [6.852, 9.996, 15.272], [2.356, 8.749, 14.043], [7.492, 5.743, 13.045], [4.224, 6.332, 19.053], [0.618, 5.81, 12.779], [1.833, 2.894, 15.512], [9.477, 3.089, 18.937], [6.177, 4.524, 14.394], [3.414, 5.023, 16.051], [1.767, 3.835, 12.645], [6.371, 2.03, 15.056], [6.729, 7.42, 14.393]]}, "run_times": ["melt and quench of 2 cells with the learned potential PET-MAD, 64 runs (174 atoms): 2,222 to 5,512 s each on 4 vCPUs (AMD EPYC, Intel Xeon).", "r²SCAN relaxation, 128 runs (174 atoms): 111 to 937 s each on 16 vCPUs (AMD EPYC, Intel Xeon).", "HSE06 single point, 4 runs (174 atoms): 446 to 554 s each on 16 vCPUs (AMD EPYC)."]}